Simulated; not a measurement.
{"formula": "Sr2Si5N8", "space_group": "Pmn2_1", "property": "relaxed structure and ground state", "method": {"name": "PBE", "program": "VASP 6.6.1", "in_general": "The crystal is relaxed with density functional theory in VASP, a plane-wave PAW code, using PBE, a GGA functional, with spin. DFT starts from a learned potential's guess (PET-MAD or PET-OMat) where that lies near the starting structure, and from the starting structure too where the guess goes far. A few collinear magnetic orders are tried wherever a moment survives, and the relaxation keeps the starting symmetry unless such an order lowers it. All this is at 0 K, for perfectly ordered crystals, without zero-point energy, spin–orbit coupling, a Hubbard U or long-range dispersion forces. VASP gives the energies, forces and stresses, and our own optimiser moves the atoms and the cell, with the stress corrected for the finite cutoff."}, "values": {"volume_Å3_per_atom": 12.39, "density_g_per_cm3": 3.82, "formation_energy_eV_per_atom": -1.162, "band_gap_eV": 3.2, "least_direct_gap_eV": 3.24, "magnetic_order": "none"}, "structure": {"cell": {"a": 5.747, "b": 6.877, "c": 9.403}, "sites": [["Sr", "2a", 0, 0.1156, 0], ["Sr", "2a", 0, 0.1261, 0.3684], ["Si", "2a", 0, 0.5802, 0.9071], ["Si", "2a", 0, 0.5982, 0.4662], ["Si", "2a", 0, 0.945, 0.6907], ["Si", "4b", 0.2483, 0.6679, 0.1852], ["N", "2a", 0, 0.4133, 0.5946], ["N", "2a", 0, 0.5748, 0.0964], ["N", "2a", 0, 0.81, 0.8466], ["N", "2a", 0, 0.8259, 0.5297], ["N", "4b", 0.2481, 0.0861, 0.6964], ["N", "4b", 0.2496, 0.5563, 0.3571]], "relaxed_in": "PBE", "starting_structure": "a calculated one from the Materials Project", "before_relaxation": {"space_group": "Pmn2_1", "cell": {"a": 5.708, "b": 6.839, "c": 9.331}, "sites": [["Sr", "2a", 0, 0.1175, 0], ["Sr", "2a", 0, 0.1288, 0.3683], ["Si", "2a", 0, 0.5801, 0.907], ["Si", "2a", 0, 0.5981, 0.4662], ["Si", "2a", 0, 0.9453, 0.6907], ["Si", "4b", 0.2483, 0.6672, 0.1852], ["N", "2a", 0, 0.4141, 0.5949], ["N", "2a", 0, 0.5747, 0.0964], ["N", "2a", 0, 0.8091, 0.8459], ["N", "2a", 0, 0.8251, 0.5301], ["N", "4b", 0.247, 0.0873, 0.6963], ["N", "4b", 0.2494, 0.5559, 0.3571]]}}, "notes_on_the_results": {"notes": ["Relaxed Sr₂Si₅N₈: space group Pmn2_1, 30 atoms in the primitive cell, 12.39 Å³ per atom, 3.82 g/cm³", "Neighbours: Sr1 has 10 N at 2.55 to 3.29 Å and 1 Si at 3.14 Å [1 more N at 3.83 Å]. Sr2 has 8 N (6 at 2.56 to 2.91 and 2 at 3.29 Å) and 4 Si (1 at 3.28, 2 at 3.36 and 1 at 3.37 Å) [2 more N at 3.41 Å]. Si1, Si2 and Si4 have 4 N at 1.68 to 1.79 Å [SiN₄ tetrahedron, angles 105 to 116°]. Si3 has 4 N (1 at 1.72, 2 at 1.73 and 1 at 1.74 Å) [SiN₄ tetrahedron, angles 106 to 119°]. N1 has 3 Si (1 at 1.75 and 2 at 1.77 Å) and 1 Sr at 2.90 Å. N2 has 3 Si (2 at 1.77 and 1 at 1.78 Å) and 1 Sr at 3.29 Å. N3 and N4 have 2 Si at 1.68 to 1.74 Å (139 to 142° apart) and 3 Sr (1 at 2.55 to 2.56 and 2 at 2.91 to 2.92 Å). N5 has 2 Si at 1.70 and 1.73 Å (125° apart) and 3 Sr (1 at 2.62, 1 at 2.73 and 1 at 3.20 Å). N6 has 3 Si (1 at 1.78 and 2 at 1.79 Å) and 2 Sr at 2.99 and 3.29 Å. The shortest Si–Si distance is 2.85 Å and Sr–Sr 3.46 Å.", "Formation energy: −1.162 eV per atom, from fcc Sr (space group Fm-3m), Si (space group Fd-3m) and N₂ molecules.", "Magnetism: no moments survive from a start with parallel spins.", "Band gap (PBE): 3.20 eV, indirect, from a point near k = (0.01, 0.18, 0.01) to Γ. At their nearest, the two edges' k-points lie 0.17 Å⁻¹ apart. The least direct gap is 3.24 eV, at Γ. Here k is in the reciprocal axes of the conventional cell."]}, "run_times": {"this_calculation": ["VASP, PBE single point, 2 runs (30 atoms): 69 s (18 k-points, spin-polarised, light settings) and 1.8 min (72 k-points) on 32 vCPUs (Intel Xeon).", "The learned potential PET-OMat, finite-difference Hessian to precondition DFT's relaxation (30 atoms): 16 s on 4 vCPUs (AMD EPYC).", "VASP, PBE relaxation (30 atoms, 18 k-points, 2 steps): 78 s on 32 vCPUs (Intel Xeon).", "VASP, PBE single point with band energies (30 atoms, 24 k-points, bands at 97 k-points): 3.2 min on 32 vCPUs (Intel Xeon).", "Together these used 4.0 vCPU-hours."]}}